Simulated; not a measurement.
{"formula": "C10H6O4", "space_group": "P2_1/c", "property": "relaxed structure and formation energy", "method": {"name": "r²SCAN+rVV10", "program": "dft", "known_error": "On molecular and organic crystals with hydrogen in our tests, none with a Hubbard U, it put 14 formation energies 0.1 eV per atom below their measured enthalpies, and made volumes 5% too small, on average. Its competing phases and elements may have used any of our builds. Put on one zero, their energies agreed within 0.13 meV per atom in nine of ten, but about one magnetic run in fifty ended in another state."}, "notes": ["A learned potential took the relaxation's first steps, and DFT finished it. No distortion of lower symmetry was looked for, except any that an order of spins or orbitals brings, so the crystal may be unstable against one.", "The hull is built from a list of measured and predicted phases of these elements, in the same method. Most of those were relaxed by a learned potential and then loosely by DFT, which in a few left the potential's cell as it was.", "The formation energy leaves out zero-point energy, which matters with so much hydrogen.", "The cohesive energy is relative to free atoms, and not to free molecules.", "An organic compound can lie far above the hull and still keep, since its bonds change only over high barriers.", "The groups are judged by their atoms' distances, and leave out bonds to metals.", "A label such as C1 counts that element's sites, in the structure's order.", "The formation energy is relative to graphite, H₂ molecules and O₂ molecules.", "Our list of phases has no other structure of this formula, so none was compared."], "caution": "Some of these results are doubtful; see the notes after them.", "values": {"formation_energy_eV_per_atom": -0.233, "energy_above_hull_meV_per_atom": 351, "cohesive_energy_eV_per_atom": 5.36, "band_gap_eV": 1.88, "gap_is_direct": false, "least_direct_gap_eV": 1.93, "density_g_per_cm3": 1.65, "volume_Å3_per_atom": 9.54, "magnetic_order": "none", "covalent_groups_of_non_metals_per_formula_unit": {"C10H6O4": 1}, "dimensions_of_bonding": 0, "is_polar": false, "nearest_neighbours_Å": {"C–H": 1.08, "C–O": 1.23, "C–C": 1.35}, "neighbours": {"C1": "1 O at 1.36 Å and 2 C at 1.39 and 1.42 Å", "C2 and C4": "1 H at 1.08 to 1.10 Å, 1 O at 1.23 to 1.37 Å and 1 C at 1.35 to 1.45 Å (O–C–C 111 to 122°)", "C3": "3 C (1 at 1.39, 1 at 1.43 and 1 at 1.45 Å)", "C5": "1 H at 1.08 Å and 2 C at 1.35 and 1.43 Å (C–C–C 107°)", "H1, H2 and H3": "1 C at 1.08 to 1.10 Å", "O1": "2 C at 1.36 and 1.37 Å (107° apart)", "O2": "1 C at 1.23 Å"}, "lowest_mixture_of_other_formulas": [{"formula": "C", "share_of_atoms": 0.475}, {"formula": "H2O", "space_group": "R-3", "share_of_atoms": 0.45, "formation_energy_eV_per_atom": -1.067, "structure_is_from": "the Materials Project"}, {"formula": "CO2", "space_group": "Pa-3", "share_of_atoms": 0.075, "formation_energy_eV_per_atom": -1.384, "structure_is_from": "the Materials Project"}], "energy_above_that_mixture_meV_per_atom": 351}, "measured": ["Measured at 120 K: a = 6.114 Å, b = 12.283 Å, c = 5.606 Å and β = 107.70° (Korshin et al., Organic & biomolecular chemistry, 2014; COD 7153936). The relaxed volume is 4.8% smaller. In the measured cell, the relaxed fractional coordinates put every atom but H within 0.08 Å of its measured place, and every H within 0.19 Å. A measured place of H is often rough, above all where it was found with X-rays, which hardly see H and put it too near the atom that it is bonded to.", "Measured: volume 10.03 Å³/atom (120 K, diffraction)."], "structure": {"cell": {"a": 6.005, "b": 12.095, "c": 5.553, "beta": 108.86}, "sites": [["C", "4e", 0.0809, 0.0224, 0.4439], ["C", "4e", 0.1775, 0.6282, 0.6697], ["C", "4e", 0.1907, 0.5182, 0.7771], ["C", "4e", 0.3014, 0.1563, 0.378], ["C", "4e", 0.3313, 0.0705, 0.2354], ["H", "4e", 0.0692, 0.6894, 0.7268], ["H", "4e", 0.376, 0.2381, 0.4146], ["H", "4e", 0.4455, 0.0693, 0.1199], ["O", "4e", 0.1495, 0.1283, 0.506], ["O", "4e", 0.2852, 0.6536, 0.5244]], "relaxed_in": "r²SCAN+rVV10", "before_relaxation": {"source": "a measured one from the Crystallography Open Database", "space_group": "P2_1/c", "cell": {"a": 6.114, "b": 12.283, "c": 5.606, "beta": 107.7}, "sites": [["C", "4e", 0.0804, 0.0226, 0.4429], ["C", "4e", 0.185, 0.6271, 0.6801], ["C", "4e", 0.1922, 0.5175, 0.7817], ["C", "4e", 0.2932, 0.1557, 0.3733], ["C", "4e", 0.3292, 0.0706, 0.2374], ["H", "4e", 0.0924, 0.6827, 0.727], ["H", "4e", 0.3576, 0.2259, 0.405], ["H", "4e", 0.431, 0.0669, 0.134], ["O", "4e", 0.141, 0.1281, 0.5007], ["O", "4e", 0.2932, 0.6522, 0.5378]]}}, "notes_on_the_results": {"notes": ["The strongest bonds, judged by their lengths, form separate C₁₀H₆O₄ groups, and the shortest contact between those is H–O at 2.27 Å. Between atoms other than H it is C–C at 3.22 Å.", "No moments survive from a start with parallel spins.", "The band gap is indirect, from Γ to the zone-boundary point k = (0, 0.5, 0.5). The least direct gap lies at the zone-boundary point k = (0, 0.5, 0.5). Here k is in the reciprocal axes of the conventional cell.", "In our tests on crystals of molecules, so narrow a gap in r²SCAN+rVV10 was typically 25 to 40% narrower than HSE06's, which may itself be too narrow."]}, "run_times": {"relaxation_and_ground_state": ["The learned potential PET-MAD, first guess at the structure, which DFT may not use (40 atoms): 27 s on 4 vCPUs (Intel Xeon).", "r²SCAN+rVV10 single point (40 atoms, 20 k-points, spin-polarised): 7 s on 16 vCPUs (Intel Xeon).", "r²SCAN+rVV10 relaxation, 3 runs (40 atoms): from 9 s (24 k-points, 2 steps) to 32 s (20 k-points, 16 steps) on 16 vCPUs (Intel Xeon), summing to 62 s.", "r²SCAN+rVV10 single point with band energies, 2 runs (40 atoms, 24 k-points): 9 s (bands at 11 k-points) and 18 s (bands at 77 k-points) on 16 vCPUs (Intel Xeon).", "Together these used 27 vCPU-minutes."]}}